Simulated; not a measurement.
{"formula": "Ca3Si2As4", "space_group": "C2/c", "property": "relaxed structure and formation energy", "method": {"name": "r²SCAN", "program": "dft", "known_error": "On compounds other than oxides and halides in our tests, it missed measured formation enthalpies by 0.06 eV per atom and volumes by 1.6% on average. Its competing phases and elements may have used any of our builds. Put on one zero, their energies agreed within 0.13 meV per atom in nine of ten, but about one magnetic run in fifty ended in another state."}, "notes": ["A learned potential took the relaxation's first steps, and DFT finished it. No distortion of lower symmetry was looked for, except any that an order of spins or orbitals brings, so the crystal may be unstable against one.", "The hull is built from a list of measured and predicted phases of these elements, in the same method. Most of those were relaxed by a learned potential and then loosely by DFT, which in a few left the potential's cell as it was.", "A label such as Ca1 counts that element's sites, in the structure's order.", "The formation energy is relative to fcc Ca, diamond Si and black As (not its usual form).", "The gap in r²SCAN is typically 20 to 30% too narrow, by our tests."], "caution": "Some of these results are doubtful; see the notes after them.", "values": {"formation_energy_eV_per_atom": -0.979, "energy_above_hull_meV_per_atom": 9, "cohesive_energy_eV_per_atom": 3.99, "band_gap_eV": 1.13, "gap_is_direct": true, "least_direct_gap_eV": 1.13, "density_g_per_cm3": 3.65, "volume_Å3_per_atom": 24.07, "magnetic_order": "none", "dimensions_of_bonding": 3, "is_polar": false, "nearest_neighbours_Å": {"Si–As": 2.31, "Ca–As": 2.97}, "neighbours": {"Ca1": "6 As (2 at 2.98, 2 at 3.01 and 2 at 3.07 Å) [CaAs₆ octahedron, angles 83 to 97°]", "Ca2": "6 As (2 at 3.01, 2 at 3.02 and 2 at 3.16 Å) [CaAs₆ octahedron, angles 85 to 95°]", "Ca3": "6 As (2 at 2.97, 2 at 3.05 and 2 at 3.12 Å) [CaAs₆ octahedron, angles 82 to 99°]", "Si": "3 As (1 at 2.31, 1 at 2.39 and 1 at 2.40 Å) and 1 Si at 2.33 Å [SiAs₃, with angles of 101, 115 and 118°]", "As1": "2 Si at 2.39 and 2.40 Å (79° apart) and 4 Ca at 3.05 to 3.16 Å", "As2": "1 Si at 2.31 Å and 5 Ca at 2.97 to 3.02 Å"}, "shortest_distances_of_other_pairs_Å": {"Ca–Si": 3.45, "Ca–Ca": 3.95}, "lowest_mixture_of_other_formulas": [{"formula": "Ca4SiAs4", "space_group": "P-43n", "share_of_atoms": 0.75, "formation_energy_eV_per_atom": -1.205, "structure_is_by_analogy": true}, {"formula": "SiAs", "space_group": "Cmc2_1", "share_of_atoms": 0.222, "formation_energy_eV_per_atom": -0.124, "structure_is_by_analogy": true}, {"formula": "Si", "share_of_atoms": 0.028}], "energy_above_that_mixture_meV_per_atom": -48}, "measured": ["Measured on Ca3Si2As4 (P21/c): volume 23.92 Å³/atom (diffraction)."], "structure": {"cell": {"a": 8.896, "b": 16.271, "c": 7.102, "beta": 122.57}, "sites": [["Ca", "4e", 0, 0.0595, 0.25], ["Ca", "4e", 0, 0.5639, 0.25], ["Ca", "4e", 0, 0.8166, 0.25], ["Si", "8f", 0.1549, 0.3223, 0.3453], ["As", "8f", 0.2471, 0.1953, 0.2697], ["As", "8f", 0.2495, 0.4379, 0.2496]], "relaxed_in": "r²SCAN", "before_relaxation": {"source": "a calculated one from the Open Quantum Materials Database", "space_group": "C2/c", "cell": {"a": 8.944, "b": 16.334, "c": 7.128, "beta": 122.52}, "sites": [["Ca", "4e", 0, 0.0605, 0.25], ["Ca", "4e", 0, 0.5634, 0.25], ["Ca", "4e", 0, 0.8168, 0.25], ["Si", "8f", 0.155, 0.3226, 0.3451], ["As", "8f", 0.2469, 0.195, 0.2678], ["As", "8f", 0.2499, 0.4389, 0.2481]]}}, "notes_on_the_results": {"notes": ["Through its 6 As, Ca1 shares edges with 9 Ca and 2 Si, and corners with 4 Ca (Ca–As–Ca 173 to 180°) and 4 Si. Through its 6 As, Ca2 shares edges with 9 Ca, and corners with 4 Ca (Ca–As–Ca 179 to 180°) and 8 Si. Through its 6 As, Ca3 shares edges with 8 Ca and 2 Si, and corners with 4 Ca (Ca–As–Ca 173 to 179°) and 6 Si. Through its 3 As, Si shares edges with 2 Ca and 1 Si, and corners with 9 Ca.", "The crystal lies 9 meV per atom above another structure of this formula, a measured one (COD 1528464) in space group P2_1/c. That structure has a formation energy of −0.988 eV per atom and 23.8 Å³ per atom, and is listed with 36 atoms in its primitive cell. On its own mesh of k-points, that structure's gap is 1.1 eV in r²SCAN.", "The relaxed crystal is itself among the listed phases, one built by analogy with a form of Sr₃Si₂As₄.", "No moments survive from a start with parallel spins.", "The band gap is direct, at Γ."]}, "run_times": {"relaxation_and_ground_state": ["The learned potential PET-MAD, first guess at the structure, which DFT may not use (18 atoms): 12 s on 4 vCPUs (AMD EPYC).", "r²SCAN single point (18 atoms, 24 k-points, spin-polarised): 28 s on 4 vCPUs (AMD EPYC).", "r²SCAN single point (18 atoms, 90 k-points): 8 s on 16 vCPUs (AMD EPYC).", "r²SCAN relaxation (18 atoms, 24 k-points, 5 steps): 8 s on 16 vCPUs (AMD EPYC).", "r²SCAN single point with band energies (18 atoms, 24 k-points, bands at 44 k-points): 13 s on 16 vCPUs (AMD EPYC).", "r²SCAN single point with band energies, 2 runs (18 atoms, 24 k-points): 23 s (bands at 13 k-points) and 25 s (bands at 19 k-points) on 4 vCPUs (AMD EPYC).", "Together these used 14 vCPU-minutes."]}}